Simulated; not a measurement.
{"molecule": "Ti(NMe2)3(O2CH)", "what": "The cross section and rate for the ionisation of tris(dimethylamido)(formato)titanium by electrons, with its polarisability, in the gas", "formula": "C7H19N3O2Ti", "ligands": {"NMe2": "dimethylamido", "O2CH": "formato"}, "about": "Each species is calculated as one molecule in vacuum, in its lowest form found. Molecules are chosen to fill series, and some have never been made.", "series": ["The ions of M(NMe2)3(O2CH), in the gas", "The ions of Ti(NMe2)3X, in the gas"], "method": {"structure": "The lowest form found of the neutral, a singlet, from starts that the learned potential OrbMol-v2 proposed. It was relaxed in ωB97X-D3(BJ), in PySCF.", "cross_section": "The binary-encounter-Bethe (BEB) model of Kim and Rudd (Phys. Rev. A 50, 3954), a formula with no fitted constant, on the binding and kinetic energies of Hartree–Fock orbitals from PySCF 2.15.1. Those are in def2-TZVP. The level with the largest share (93%) of the orbital that ωB97X-D3(BJ)'s ion lacks is moved to ωB97M-V's vertical ionisation energy, as is any that lies above that, and the others keep Hartree–Fock's energies, which are often too deep. The rates depend strongly on those levels, so they're rougher than the peak. It's the total over all the ions that a collision gives, but leaves out excitation followed by autoionisation. Orbitals of like energies are listed together. Atoms beyond Ne have that basis uncontracted, and SBKJC core potentials, after Huo and Kim (Chem. Phys. Lett. 319, 576). Ionisation from those cores is left out.", "on_G₀W₀'s_levels": "The same sum, on ωB97X-D3(BJ)'s orbitals in that basis, with their binding energies from PySCF's G₀W₀ (density-fitted, by analytic continuation), and with no level moved. Each estimates a band of the photoelectron spectrum, without spin–orbit coupling, though beyond about 20 eV a real band often breaks up into satellites. Levels that DFT puts deeper than 40 eV only keep DFT's energies, and are marked so. A level's make-up is Löwdin's, in the free atoms' orbitals.", "dipole_and_polarisability": "ωB97M-V without its VV10 term, in PySCF, with all electrons in x2c-TZVPPall and diffuse functions. The polarisability is the electronic part alone, from the dipole in small static fields."}, "checks_against_measurements": ["On 1 measured peak cross section of a transition metal's compound, BEB on Hartree–Fock's levels is off by 0.30 Å² (2.0%), but that is too few to judge. BEB on G₀W₀'s levels is off by 9.7%.", "The rates, and the cross sections away from the peak, aren't checked.", "On 23 measured first photoelectron bands of transition metals' compounds (mostly closed shells), G₀W₀ is off by a mean of 0.25 eV (2.6%) and at most 0.7 eV, which passes the limit of 5% that was set beforehand. Their deeper levels aren't checked.", "On 16 measured polarisabilities (of hydrides, halides, three metallocenes and OsO4), ωB97M-V is off by a mean of 0.31 Å³ (3.6%), which passes the limit of 6% that was set beforehand, as do its trends. It had no case like this one, so this counts as unchecked."], "vertical_ionisation_energy_eV": {"ωB97M-V": 7.79, "PBE0-D3(BJ)": 7.59, "r²SCAN-D4": 7.39, "B2GP-PLYP-D3(BJ)": 7.75}, "Hartree–Fock_orbitals_[binding_eV,kinetic_eV,electrons]": [[9.2, 43.3, 2, "moved to the ionisation energy"], [9.5, 42.9, 4], [12.2, 45.3, 2], [12.3, 54.2, 2], [12.7, 51.1, 4], [13.3, 57.6, 2], [13.5, 51.5, 2], [13.7, 37.4, 4], [14.1, 33.9, 2], [14.4, 27.8, 4], [14.8, 27.4, 2], [15.9, 34.4, 4], [16.4, 32.2, 6], [16.8, 30.5, 4], [16.8, 35.8, 2], [17.2, 33.7, 2], [17.4, 29.4, 2], [18.3, 58.0, 2], [19.3, 54.6, 2], [22.3, 41.2, 6], [22.7, 47.4, 2], [25.7, 36.9, 6], [31.9, 47.7, 6], [36.1, 77.4, 2], [39.4, 68.2, 2], [52.0, 66.1, 6], [82.4, 37.7, 2], [306.5, 436.0, 14], [422.5, 601.9, 6], [559.4, 794.4, 4]], "BEB_cross_section_Å²": {"8 eV": 0.0392, "10 eV": 0.562, "12 eV": 1.44, "15 eV": 3.61, "20 eV": 9.55, "30 eV": 19.3, "50 eV": 28.0, "70 eV": 30.4, "100 eV": 30.2, "200 eV": 24.6, "500 eV": 14.8, "1000 eV": 9.03}, "its_peak": {"eV": 80, "Å²": 30.6}, "BEB_rate_coefficient_for_Maxwellian_electrons_m³_per_s": {"kT = 2 eV": {"value": 8.5e-16, "with_the_methods'_highest_and_lowest_ionisation_energies": [8.5e-16, 9.9e-16]}, "kT = 3 eV": {"value": 5.9e-15, "with_the_methods'_highest_and_lowest_ionisation_energies": [5.9e-15, 6.4e-15]}, "kT = 5 eV": {"value": 3.6e-14, "with_the_methods'_highest_and_lowest_ionisation_energies": [3.6e-14, 3.8e-14]}, "kT = 10 eV": {"value": 1.9e-13, "with_the_methods'_highest_and_lowest_ionisation_energies": [1.9e-13, 2e-13]}}, "on_G₀W₀'s_levels": {"G₀W₀_levels_[binding_eV,kinetic_eV,electrons,make-up]": [[8.1, 47.1, 2, "62% N 2p"], [8.4, 46.4, 4, "62% N 2p"], [10.8, 59.3, 4, "62% O 2p"], [11.0, 56.7, 2, "50% O 2p, 22% N 2p"], [11.3, 52.9, 2, "26% N 2p, 25% O 2p"], [11.5, 53.8, 4, "30% O 2p, 22% N 2p"], [12.8, 34.6, 4, "52% C 2p, 33% H 1s"], [13.2, 33.8, 2, "53% C 2p, 34% H 1s"], [13.6, 28.4, 4, "59% C 2p, 38% H 1s"], [13.9, 28.1, 2, "59% C 2p, 38% H 1s"], [14.7, 37.0, 6, "46% C 2p, 22% N 2p"], [15.1, 35.1, 6, "45% C 2p"], [15.4, 36.8, 2, "41% C 2p"], [15.5, 31.3, 4, "47% C 2p, 21% H 1s"], [15.8, 29.9, 2, "47% C 2p, 22% H 1s"], [15.9, 46.2, 2, "41% O 2p, 27% C 2p"], [16.6, 55.3, 2, "52% O 2p, 20% C 2p"], [19.7, 43.1, 8, "29% H 1s, 22% C 2p"], [22.7, 38.1, 6, "47% C 2s, 31% H 1s"], [27.0, 48.3, 6, "42% N 2s, 27% C 2s"], [30.0, 78.8, 2, "67% O 2s, 27% C 2p"], [33.0, 68.8, 2, "54% O 2s, 24% C 2s"], [44.1, 64.9, 6, "97% Ti 3p", "DFT's"], [69.4, 37.0, 2, "96% Ti 3s", "DFT's"], [280.4, 435.5, 14, "99% C 1s", "DFT's"], [391.5, 601.4, 6, "100% N 1s", "DFT's"], [522.7, 793.8, 4, "100% O 1s", "DFT's"]], "BEB_cross_section_Å²": {"10 eV": 0.806, "12 eV": 2.11, "15 eV": 5.34, "20 eV": 12.9, "30 eV": 24.0, "50 eV": 33.4, "70 eV": 35.6, "100 eV": 35.0, "200 eV": 28.2, "500 eV": 16.8, "1000 eV": 10.2}, "its_peak": {"eV": 77, "Å²": 35.7}, "BEB_rate_coefficient_for_Maxwellian_electrons_m³_per_s": {"kT = 2 eV": 1.2e-15, "kT = 3 eV": 8.2e-15, "kT = 5 eV": 4.9e-14, "kT = 10 eV": 2.5e-13}, "agreement": "Its first level, at 8.15 eV, is 5% above ωB97M-V's vertical ionisation energy. Its peak is 17% above that on Hartree–Fock's levels, and its rate at kT = 3 eV is 40% above theirs."}, "in_ωB97M-V": {"dipole_moment_D": 1.05, "mean_polarisability_Å³": 24.3}, "atoms_in_ωB97X-D3(BJ)_Å": "Ti 0.000 0.000 0.000; C -1.101 -2.353 1.251; N 0.120 -1.646 0.906; C 1.304 -2.330 1.382; H -1.094 -3.381 0.839; H -1.983 -1.831 0.851; H -1.231 -2.431 2.347; H 1.286 -2.456 2.482; H 2.205 -1.766 1.108; H 1.385 -3.342 0.939; C -0.625 -1.843 -2.290; N -0.399 -0.516 -1.755; C -0.421 0.511 -2.786; H -1.614 -1.914 -2.782; H 0.140 -2.102 -3.048; H -0.579 -2.591 -1.488; H -1.408 0.561 -3.284; H -0.213 1.502 -2.357; H 0.338 0.303 -3.566; C 2.809 0.728 -0.947; N 1.761 0.595 0.033; C 2.031 1.212 1.316; H 3.744 0.240 -0.607; H 3.043 1.791 -1.151; H 2.501 0.253 -1.890; H 1.160 1.093 1.991; H 2.224 2.296 1.221; H 2.893 0.743 1.827; O -0.821 2.102 -0.127; C -1.673 1.765 0.728; O -1.660 0.595 1.217; H -2.444 2.486 1.071", "run_times": ["ωB97X-D3(BJ) relaxations of a neutral species, with its vibrations, and its single points in four functionals and with spin–orbit coupling, and its ions at that structure, its Hartree–Fock orbitals and its dipole in small fields, in PySCF (32 atoms): 3,871 s on 16 vCPUs (AMD EPYC).", "ωB97X-D3(BJ) single points of a neutral and its cation, with the neutral's Hartree–Fock orbitals and G0W0 levels, in PySCF (32 atoms): 502 s on 16 vCPUs (Intel Xeon)."]}